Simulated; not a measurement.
{"formula": "BaSrTi2N4", "space_group": "P4mm", "property": "second-order optical susceptibility", "method": {"name": "r²SCAN perturbation theory to third order, for the electrons at low frequency with the ions held", "program": "The DFT code, with our own scripts for the figures over directions", "known_error": "In our tests on CdTe, ZnGeP₂, GaAs and ZnO, whose gaps in r²SCAN are under 1.5 eV, the largest entries were 1.2, 1.2, 1.35 and 3.2 times those measured with infrared light (ZnO's by Zu et al., arXiv:2304.14532), and a smaller entry was far rougher."}, "notes": ["The response has local fields but no excitons, and keeps r²SCAN's own gap, which is about 1.1 eV on its k-mesh, though a mesh can miss the band edges.", "d is half of χ⁽²⁾, in Voigt's notation with x, y and z along a, b and c. Symmetry, and Kleinman's at low frequency, gives the entries that aren't listed, and all change sign in the inverted crystal.", "A powder's d is Kurtz and Perry's root mean square over orientations, which ignores phase matching. The largest d is a size, without its sign.", "The remaining notes are on the crystal's structure and ground state.", "The gap in r²SCAN is typically 20 to 30% too narrow, by our tests."], "structure": {"cell": {"a": 3.935, "c": 7.887}, "sites": [["Ba", "1a", 0, 0, 0], ["Sr", "1b", 0.5, 0.5, 0.3329], ["Ti", "1a", 0, 0, 0.5777], ["Ti", "1b", 0.5, 0.5, 0.743], ["N", "1a", 0, 0, 0.3464], ["N", "1b", 0.5, 0.5, 0.973], ["N", "2c", 0.5, 0, 0.6579]], "relaxed_in": "r²SCAN", "starting_structure": "a calculated one from the Open Quantum Materials Database"}, "values": {"powder_d_pm_per_V": 14.0, "largest_d_with_pump_and_harmonic_polarised_alike_pm_per_V": 25.6, "light_polarised_for_that_d": "along c", "d_pm_per_V": {"d33": 25.6, "d31": 6.3}, "refractive_indices_for_light_polarised": {"across c": 2.803, "along c": 2.587}, "miller_ratio_pm_per_V": 0.052}, "ground_state": {"method": "r²SCAN", "program": "dft", "energy_above_hull_meV_per_atom": 14, "magnetic_order": "none"}, "notes_on_the_results": {"notes": ["Miller's ratio is the powder's d over the cube of the mean linear susceptibility. The run bounds its own numerical error at 0.02 pm/V in an entry of d."]}, "run_times": {"this_property": ["r²SCAN DFPT Raman tensors and χ⁽²⁾ with their ground state (8 atoms, 108 k-points, 726-point k-mesh for the density and further k-points of its own for the field's response): 2.0 min on 16 vCPUs (Intel Xeon)."]}}